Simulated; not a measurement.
{"formula": "MoTe3SeBr", "space_group": "P-1", "property": "relaxed structure and formation energy", "method": {"name": "r²SCAN+rVV10", "program": "dft", "known_error": "On crystals of molecules or chains in our tests, it missed measured formation enthalpies by 0.07 eV per atom and volumes by 3% on average. Its competing phases and elements may have used any of our builds. Put on one zero, their energies agreed within 0.13 meV per atom in nine of ten, but about one magnetic run in fifty ended in another state."}, "notes": ["The values with spin–orbit coupling rest on a further run, with no atom moved. All the others leave it out.", "The hull is built from a list of measured and predicted phases of these elements, in the same method. Most of those were relaxed by a learned potential and then loosely by DFT, which in a few left the potential's cell as it was.", "In our tests the cohesive energies of 22 transition metals missed by 0.4 eV per atom on average, and a compound carries its elements' errors in proportion.", "A label such as Te1 counts that element's sites, in the structure's order.", "Our list of phases has no other structure of this formula, so none was compared.", "Without spin–orbit coupling, a narrow gap in r²SCAN+rVV10 of a compound of Sb, Te, Hg or Tl can be too wide as well as too narrow."], "caution": "Some of these results are doubtful; see the notes after them.", "values": {"formation_energy_eV_per_atom": -0.358, "energy_above_hull_meV_per_atom": 30, "cohesive_energy_eV_per_atom": 3.31, "band_gap_eV": 1.12, "gap_is_direct": true, "least_direct_gap_eV": 1.12, "density_g_per_cm3": 6.02, "volume_Å3_per_atom": 29.29, "magnetic_order": "none", "formation_energy_with_spin_orbit_eV_per_atom": -0.351, "band_gap_with_spin_orbit_eV": 1.1, "least_direct_gap_with_spin_orbit_eV": 1.1, "dimensions_of_bonding": 1, "is_polar": false, "nearest_neighbours_Å": {"Mo–Se": 2.57, "Te–Se": 2.65, "Te–Te": 2.67, "Te–Br": 2.85}, "neighbours": {"Mo": "2 Se at 2.57 Å, 6 Te (2 at 2.72, 2 at 2.85 and 2 at 2.88 Å) and 1 Mo at 2.90 Å", "Te1": "1 Se at 2.65 Å, 2 Mo at 2.72 Å and 1 Br at 2.85 Å", "Te2": "1 Te at 2.67 Å and 2 Mo at 2.88 Å", "Te3": "1 Te at 2.67 Å and 2 Mo at 2.85 Å", "Se": "2 Mo at 2.57 Å and 1 Te at 2.65 Å", "Br": "1 Te at 2.85 Å"}, "lowest_mixture_of_other_formulas": [{"formula": "Te", "share_of_atoms": 0.333}, {"formula": "MoTe4Br", "space_group": "P-1", "share_of_atoms": 0.25, "formation_energy_eV_per_atom": -0.285, "structure_is_from": "the Materials Project"}, {"formula": "MoSe2", "space_group": "R3m", "share_of_atoms": 0.25, "formation_energy_eV_per_atom": -0.754, "structure_is_from": "the Materials Project"}, {"formula": "MoBr3", "space_group": "Pmmn", "share_of_atoms": 0.167, "formation_energy_eV_per_atom": -0.77, "structure_is_from": "the Materials Project"}], "energy_above_that_mixture_meV_per_atom": 30}, "structure": {"cell": {"a": 6.711, "b": 7.896, "c": 7.706, "alpha": 111.71, "beta": 102.75, "gamma": 101.61}, "sites": [["Mo", "2i", 0.216, 0.0005, 0.4994], ["Te", "2i", 0.1221, 0.3288, 0.6766], ["Te", "2i", 0.3885, 0.8682, 0.1809], ["Te", "2i", 0.4587, 0.7603, 0.5666], ["Se", "2i", 0.0279, 0.8865, 0.7105], ["Br", "2i", 0.2489, 0.4034, 0.0825]], "relaxed_in": "r²SCAN+rVV10", "before_relaxation": {"source": "a calculated one from the Open Quantum Materials Database", "space_group": "P-1", "cell": {"a": 6.747, "b": 8.279, "c": 8.406, "alpha": 116.53, "beta": 104.49, "gamma": 98.91}, "sites": [["Mo", "2i", 0.2166, 0.0003, 0.4995], ["Te", "2i", 0.1299, 0.3225, 0.7213], ["Te", "2i", 0.385, 0.895, 0.1932], ["Te", "2i", 0.4539, 0.7451, 0.5092], ["Se", "2i", 0.024, 0.858, 0.6589], ["Br", "2i", 0.2573, 0.3693, 0.0965]]}}, "notes_on_the_results": {"notes": ["DFT reaches this structure both by itself and after a learned potential has taken the relaxation's first steps. No distortion of lower symmetry was looked for, except any that an order of spins or orbitals brings, so the crystal may be unstable against one.", "The crystal's relaxation moved far from the starting structure.", "The strongest bonds, judged by their lengths, form chains, and the shortest contact between those is Te–Br at 3.34 Å.", "The formation energy is relative to bcc Mo, trigonal Te, trigonal Se and solid Br₂.", "No moments survive from a start with parallel spins.", "The band gap is direct, at the zone-boundary point k = (0, 0.5, −0.5). Here k is in the reciprocal axes of the conventional cell."]}, "run_times": {"relaxation_and_ground_state": ["The learned potential PET-MAD, first guess at the structure, which DFT may not use (12 atoms): 17 s on 4 vCPUs (AMD EPYC).", "r²SCAN+rVV10 single point, 2 runs (12 atoms, 36 k-points, spin-polarised): 10 to 12 s each on 16 vCPUs (Intel Xeon).", "r²SCAN+rVV10 single point (12 atoms, 3×3×3 k-mesh): 12 s on 4 vCPUs (Intel Xeon).", "r²SCAN+rVV10 relaxation, 5 runs (12 atoms): from 13 s (36 k-points, 2 steps) to 50 s (112 k-points, 2 steps) on 16 vCPUs (Intel Xeon), summing to 1.8 min.", "r²SCAN+rVV10 single point with band energies, 2 runs (12 atoms, 36 k-points): 7 s (bands at 24 k-points) and 46 s (bands at 124 k-points) on 16 vCPUs (Intel Xeon).", "r²SCAN+rVV10+SOC single point with band energies (12 atoms, 3×3×3 k-mesh, bands at 13 k-points): 18 s on 16 vCPUs (Intel Xeon).", "Together these used 56 vCPU-minutes."]}}